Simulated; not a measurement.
{"formula": "KFe3(SO4)2(OH)6", "space_group": "R-3m", "property": "band gap and magnetic moments under pressure", "method": {"name": "r²SCAN+U (U = 2.5 eV on Fe), from cells of slightly less and more volume with the shape and atoms relaxed, at 0 K", "program": "dft", "known_error": "In our tests of r²SCAN on nine mostly stiff crystals without moments, the gap's dE/d ln V was on average 1.0 eV from the measured one and its dE/dP 7 meV per GPa, though a soft crystal's error per GPa can be many times that, and those tests say nothing of a magnet's slopes."}, "notes": ["The remaining notes are on the crystal's structure and ground state.", "In our tests on oxides, the gap in r²SCAN with a U missed measured ones by 0.5 eV on average, and was about as often too wide as too narrow.", "r²SCAN+U can choose the wrong magnetic order, or give one to a crystal that really has none."], "caution": "The crystal's structure or ground state is in some doubt; see the notes after the results.", "values": {"gap_slope_with_pressure_meV_per_GPa": -28.0, "gap_slope_with_log_volume_eV": 1.36, "least_direct_gap_slope_with_log_volume_eV": 1.43, "log_moment_slope_with_log_volume": 0.04, "hydrostatic_bulk_modulus_GPa": 48.6}, "structure": {"cell": {"a": 7.335, "c": 17.155}, "sites": [["K", "3a", 0, 0, 0], ["Fe", "9d", 0.5, 0, 0.5], ["H", "18h", 0.1366, 0.8634, 0.5552], ["S", "6c", 0, 0, 0.3092], ["O", "6c", 0, 0, 0.3947], ["O", "18h", 0.1103, 0.8897, 0.7199], ["O", "18h", 0.1273, 0.8727, 0.1356]], "relaxed_in": "r²SCAN+U (U = 2.5 eV on Fe)", "starting_structure": "a calculated one from the Materials Project"}, "ground_state": {"method": "r²SCAN+U", "program": "dft", "energy_above_hull_meV_per_atom": 0, "band_gap_eV": 2.2, "magnetic_order": "ferrimagnetic", "kind_of_order_is_decided_in_this_method": false}, "notes_on_the_results": {"notes": ["With 2% less and more volume (steps of 0.02 in ln V), and the shape and atoms relaxed, in the same magnetic order, the pressure changes by +1.05 and −0.90 GPa, which is a bulk modulus of 48.6 GPa. Each 1% of volume changes a by 0.18% and c by 0.64%.", "The r²SCAN+U gap changes by −28 meV when squeezed and by +27 meV when stretched, so dE/d ln V is 1.36 eV and dE/dP is −28.0 meV per GPa.", "The least direct gap changes by −29 meV when squeezed and by +28 meV when stretched, so its dE/d ln V is 1.43 eV and its dE/dP is −29.4 meV per GPa.", "The integral of the spin density's size, which is 0.55 μB per atom, changes by −0.09% when squeezed and by +0.09% when stretched, so d ln m/d ln V is 0.04. The net moment doesn't change.", "The remaining notes are on the crystal's structure and ground state.", "Learned potentials relaxed some other structures of this formula and put them higher, and DFT didn't calculate them, so one may still be lower.", "The magnetic order is undecided, since the lowest states are too close to rank with confidence.", "The gap depends on the order: in r²SCAN+U and on the same k-points, another state, with opposed spins and no net moment, has a gap that is 0.34 eV wider.", "A non-collinear magnetic order, of which none was calculated, is likely to be lower.", "In its magnetic order, a distortion shifts atoms by up to 0.01 Å, which is averaged out in the structure that is given."]}, "run_times": {"this_property": ["r²SCAN+U relaxation in a fixed cell, 7 runs (26 atoms, 144 k-points, spin-polarised): from 30 s (3 steps) to 73 s (6 steps) on 16 vCPUs (AMD EPYC), summing to 5.9 min.", "r²SCAN+U single point with band energies, 3 runs (26 atoms, 144 k-points, bands at 25 k-points, spin-polarised): 20 to 23 s each on 16 vCPUs (AMD EPYC), summing to 65 s.", "Together these used 1.9 vCPU-hours."]}}